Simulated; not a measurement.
{"formula": "BaTiO3", "space_group": "Pm-3m", "property": "relaxed structure and ground state", "method": {"name": "PBEsol", "program": "dft", "in_general": "The crystal is relaxed with density functional theory in a plane-wave PAW code, using PBEsol, a GGA functional, with spin. DFT starts from a learned potential's guess (PET-MAD or PET-OMat) where that lies near the starting structure, and from the starting structure too where the guess goes far. A few collinear magnetic orders are tried wherever a moment survives, and the relaxation keeps the starting symmetry unless such an order lowers it. All this is at 0 K, for perfectly ordered crystals, without zero-point energy, spin–orbit coupling, a Hubbard U or long-range dispersion forces."}, "structure": {"cell": {"a": 3.97}, "sites": [["Ba", "1a", 0, 0, 0], ["Ti", "1b", 0.5, 0.5, 0.5], ["O", "3c", 0, 0.5, 0.5]], "relaxed_in": "PBEsol", "starting_structure": "a calculated one from the Materials Project", "before_relaxation": {"space_group": "Pm-3m", "cell": {"a": 3.993}, "sites": [["Ba", "1a", 0, 0, 0], ["Ti", "1b", 0.5, 0.5, 0.5], ["O", "3c", 0, 0.5, 0.5]]}}, "values": {"volume_Å3_per_atom": 12.51, "density_g_per_cm3": 6.19, "formation_energy_eV_per_atom": -3.218, "band_gap_eV": 1.81, "least_direct_gap_eV": 1.89, "magnetic_order": "none"}, "measured": ["Measured at 298 K, in space group P4mm: a = 3.990 Å and c = 4.023 Å (Aimi et al., Journal of the Ceramic Society of Japan, 2020; COD 1559964). The relaxed volume is 2.3% smaller. The relaxed crystal is more symmetric than the measured one: its cell's shape differs by strains of up to 0.6%, and its atoms are displaced by up to 0.11 Å."], "notes_on_the_results": {"notes": ["Relaxed BaTiO₃: space group Pm-3m, 5 atoms in the primitive cell, 12.51 Å³ per atom, 6.19 g/cm³", "Neighbours: Ba has 12 O at 2.81 Å [BaO₁₂ cuboctahedron]. Ti has 6 O at 1.99 Å [TiO₆ octahedron]. O has 2 Ti at 1.99 Å (180° apart) and 4 Ba at 2.81 Å. The shortest Ba–Ti distance is 3.44 Å, Ba–Ba 3.97 Å and Ti–Ti 3.97 Å.", "Formation energy: −3.218 eV per atom, from bcc Ba (space group Im-3m), ω-Ti (space group P6/mmm; PBEsol puts this form 14 meV per atom lower than hcp Ti) and O₂ molecules.", "Magnetism: no moments survive from a start with parallel spins.", "Band gap (PBEsol): 1.81 eV, indirect, from R to Γ. The least direct gap is 1.89 eV, at Γ."]}, "run_times": {"this_calculation": ["The learned potential PET-MAD, first guess at the structure, which DFT may not use (5 atoms): 10 s on 4 vCPUs (AMD EPYC).", "PBEsol single point, 2 runs (5 atoms): 1 s (686 k-points) and 2 s (128 k-points, spin-polarised) on 4 vCPUs (AMD EPYC).", "PBEsol relaxation (5 atoms, 128 k-points, 4 steps): 7 s on 4 vCPUs (AMD EPYC).", "PBEsol single point with band energies, 2 runs (5 atoms, 128 k-points): 1 s (bands at 4 k-points) and 2 s (bands at 44 k-points) on 4 vCPUs (AMD EPYC).", "Together these used 92 vCPU-seconds."]}}